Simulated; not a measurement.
{"formula": "Y4Ru2Cu", "space_group": "R-3m", "property": "optical response and colour of a metal", "method": {"name": "r²SCAN", "program": "dft", "known_error": "In our tests on 21 metals, its reflectance near 633 nm missed the measured one by 4 percentage points in the median, but by 19 to 28 in copper, TiN and AuAl₂, and in an earlier test by 38 in VN."}, "notes": ["The spectrum is that of independent particles, without local fields or spin–orbit coupling. The free electrons' damping isn't calculated, but taken as 0.1 eV. The transitions between bands are smeared by 0.1 eV, and their lifetimes, which would smooth peaks and dips, are left out.", "A reflectance is a flat surface's at normal incidence, and the colour is that of its mirror reflection in daylight. They and ε are means over polarisations. The film is free-standing and has that mean ε, and the sunlight is AM1.5G. The sphere is far smaller than the wavelength, and a value for a range is a mean over photon energy.", "The lowest plasmon is taken as the first energy at which ε₁ rises through zero with an ε₂ under 2, or under 5 if that zero is sharp. The strongest peak of energy loss can lie far higher. Over 8 eV ε₁ often grazes zero, so the plasmon can be many eV wide, and another zero could have counted. Its energy hasn't been tested against measurement."], "structure": {"cell": {"a": 4.814, "c": 23.409}, "sites": [["Y", "6c", 0, 0, 0.127], ["Y", "6c", 0, 0, 0.3775], ["Ru", "6c", 0, 0, 0.2527], ["Cu", "3a", 0, 0, 0]], "relaxed_in": "r²SCAN", "starting_structure": "a calculated one from the Alexandria database"}, "values": {"unscreened_plasma_energy_of_free_electrons_eV": 3.21, "least_unscreened_plasma_energy_over_polarisations_eV": 2.85, "polarisation_of_plasmon_and_onset": "across c", "lowest_plasmon_eV": 11.1, "interband_onset_eV": null, "reflectance_percent": {"450 nm": 49, "550 nm": 56, "633 nm": 58, "650 nm": 58}, "permittivity_at_633_nm": {"ε1": -4.0, "ε2": 21}, "interband_ε2": {"0.5 eV": 53, "0.75 eV": 47, "1 eV": 39, "1.25 eV": 28, "1.5 eV": 27, "2 eV": 20, "3 eV": 11, "5 eV": 8.4}, "plasmonic_quality_−ε1/ε2_at_633_nm": 0.19, "colour_CIELAB": {"L*": 79, "a*": 0, "b*": 6, "C*": 6}, "sunlight_absorbed_by_an_opaque_piece_percent": 42, "daylight_through_a_10_nm_film_percent": 26, "width_of_hyperbolic_range_eV": 0.0, "absorption_of_a_small_sphere_in_water_um2_per_um3": {"400 to 700 nm": 19, "700 to 1350 nm": 5.1}, "mean_interband_ε2_from_800_to_2500_nm": 38}, "ground_state": {"method": "r²SCAN", "program": "dft", "energy_above_hull_meV_per_atom": 38, "magnetic_order": "none"}, "notes_on_the_results": {"notes": ["The free electrons' plasma energy is 3.21 eV (3.4 across c and 2.9 along c). The plasmon is given for light polarised across c, where the crystal conducts best. That polarisation's ε₁ first rises through zero at 1.31 eV, but with an ε₂ of 28 that is too damped to count as a plasmon. The lowest zero that is sharp, or has little loss, is the plasmon at 11.10 eV.", "For light polarised across c, the ε₂ of the transitions between bands is already over 1 at 0.3 eV, the lowest energy that is looked at, so no onset is given. A clear window, in which it stays under 1 just above the plasmon, is looked for only where the plasmon lies under 5 eV.", "At 633 nm, depending on the polarisation, it reflects 57% across c and 61% along c, a contrast of 4 points.", "The absorption of a small sphere of it in water has no strong, clear peak between 0.5 and 5 eV, but rises to 61 μm² per μm³ by 5 eV. The sphere's plasmon needs ε₁ near −3.5 and a small ε₂.", "From 0.48 eV to 1.00 eV, ε₁ is negative for one polarisation and positive for another, and that is the widest of several such stretches. But to count as hyperbolic it has to be larger in size than ε₂ in both, and no such range is 0.05 eV wide. Within that stretch it comes nearest at 0.56 eV, where ε is −13 + 59i across c and 11 + 53i along c."]}, "run_times": {"this_property": ["r²SCAN single point with independent-particle optics (7 atoms, 500 k-points, 124 bands, k·p interpolation between the k-points): 90 s on 4 vCPUs (AMD EPYC)."]}}